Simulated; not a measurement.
{"formula": "MnAsS", "space_group": "P2_1/c", "property": "band gap", "method": {"name": "HSE06, without phonons or spin–orbit coupling", "program": "dft", "known_error": "In our tests HSE06 left no gap in two magnets that are measured to have one of about 1 eV or more."}, "notes": ["The calculation keeps the crystal's symmetry, so it could miss a gap that needs orbitals or charges to order, or atoms to pair.", "The remaining notes are on the crystal's structure and ground state.", "r²SCAN can give a metal moments that are too large, or that the real one lacks, and can choose the wrong order.", "r²SCAN's large moments on Mn made several metals' volumes over 5% too large in our tests."], "caution": "The crystal's structure or ground state is in some doubt; see the notes after the results.", "values": {"band_gap_eV": 0.0}, "structure": {"cell": {"a": 6.141, "b": 6.208, "c": 6.192, "beta": 105.3}, "sites": [["Mn", "4e", 0.2292, 0.0093, 0.2341], ["As", "4e", 0.3489, 0.6199, 0.1482], ["S", "4e", 0.1636, 0.1068, 0.8313]], "relaxed_in": "r²SCAN", "starting_structure": "a calculated one from the Alexandria database"}, "ground_state": {"method": "r²SCAN", "program": "dft", "energy_above_hull_meV_per_atom": 231, "band_gap_eV": 0.0, "magnetic_order": "antiferromagnetic", "kind_of_order_is_decided_in_this_method": false}, "notes_on_the_results": {"notes": ["The remaining notes are on the crystal's structure and ground state.", "Another structure of this formula, one built by analogy with a form of CoAsS, in space group Pca2_1, lies 22 meV per atom below the crystal.", "The magnetic order is undecided, since the lowest states are too close to rank with confidence.", "Against the structure on which the magnetic orders were first compared, the lowest one's relaxation strains the crystal by up to 2.2% and shifts atoms by up to 0.06 Å."]}, "run_times": {"this_property": ["HSE06 single point with band energies, 2 runs (24 atoms, 36 k-points, bands at 9 k-points, spin-polarised): 2.0 to 3.1 min each on 32 vCPUs (Intel Xeon).", "PBEsol+U single point, 2 runs (24 atoms, 9 k-points, spin-polarised): 21 to 27 s each on 4 vCPUs (Intel Xeon).", "PBEsol+U search for the lowest filling of the orbitals (24 atoms, 9 k-points, spin-polarised, light settings): 72 s on 4 vCPUs (Intel Xeon).", "Together these used 2.8 vCPU-hours."]}}